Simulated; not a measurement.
{"formula": "Na3Br2Cl", "space_group": "Immm", "property": "Bader charges", "method": {"name": "r²SCAN+rVV10, with Bader's analysis of the density", "program": "our DFT code", "known_error": "In our tests on over 100 crystals, our DFT code's and VASP's mean charges of an element differed by 0.01 e in the median, and by about 0.3 e at most, in perchlorates, where our DFT code's match a calculation with all the electrons."}, "notes": ["A Bader charge is not an oxidation state: in a salt it's usually smaller, and in an alloy it also counts how the atoms share the space.", "Our own script averages the atoms' charges, and gives any maximum of the density on a bond between two like atoms of a non-metal or metalloid to those atoms.", "The remaining notes are on the crystal's structure and ground state.", "The gap of a halide in r²SCAN+rVV10 is typically 25 to 35% too narrow, by our tests."], "values": {"mean_charges_e": {"Na": 0.87, "Br": -0.87, "Cl": -0.89}, "mean_basin_volumes_Å3": {"Na": 9.3, "Br": 40.9, "Cl": 36.1}}, "structure": {"cell": {"a": 4.09, "b": 5.802, "c": 12.287}, "sites": [["Na", "2a", 0, 0, 0], ["Na", "4i", 0, 0, 0.3425], ["Br", "4j", 0.5, 0, 0.1678], ["Cl", "2d", 0.5, 0, 0.5]], "relaxed_in": "r²SCAN+rVV10", "starting_structure": "a calculated one from the Alexandria database"}, "ground_state": {"method": "r²SCAN+rVV10", "program": "our DFT code", "energy_above_hull_meV_per_atom": 6, "magnetic_order": "none"}, "run_times": {"this_property": ["Our DFT code, r²SCAN+rVV10 single point with Bader charges (6 atoms, 243 k-points): 19 s on 4 vCPUs (Intel Xeon)."]}}